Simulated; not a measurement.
{"formula": "SrGaAlTe4", "space_group": "P4/nbm", "property": "Seebeck coefficient against doping and temperature", "of": {"carriers": "holes"}, "method": {"name": "Boltzmann equation at a constant relaxation time, on r²SCAN's bands with spin–orbit coupling and without rVV10", "program": "The DFT code and BoltzTraP2 26.3.1", "known_error": "In our only tests with gaps over 1 eV in r²SCAN, on three oxides and TiCoSb, whose gaps reach 2.2 eV, it fell short of all 14 measured coefficients, typically by a third. Our checks add no k-points between the lines that a note describes, so a value can occasionally be off by several times what they show, above all where many bands cross near an edge, as in a supercell."}, "notes": ["Each mass is that of one parabolic band with as many holes and the same conductivity or Seebeck coefficient.", "The values without an axis are for grains of all orientations side by side.", "While one sign of carrier conducts, the coefficient depends on how the relaxation time changes with energy, and not on its length. The second set of values has scattering in proportion to the density of states, which in doped crystals missed measurements by more, nearly always falling short, and sometimes had the wrong sign.", "The highest power factor is sought among the dopings of 10¹⁷ to 10²¹ per cm³ that give the coefficient the carriers' own sign, and leave the Fermi level within 0.5 eV of the gap.", "Doping only moves the Fermi level in the static crystal's bands, which is crude at 10²¹ per cm³. Phonon drag and polarons are left out, and whether the crystal can be so doped or so heated isn't calculated.", "The remaining notes are on the crystal's structure and ground state.", "Without spin–orbit coupling, a narrow gap in r²SCAN+rVV10 of a compound of Sb, Te, Hg or Tl can be too wide as well as too narrow.", "With spin–orbit coupling a gap in r²SCAN+rVV10 is usually too narrow, so it needn't be nearer the real one than the gap without."], "caution": "Some of these results are doubtful; see the notes after them.", "structure": {"origin_choice": 2, "cell": {"a": 8.263, "c": 6.711}, "sites": [["Sr", "2a", 0.25, 0.25, 0], ["Ga", "2c", 0.75, 0.25, 0], ["Al", "2d", 0.75, 0.25, 0.5], ["Te", "8m", 0.076, 0.924, 0.2503]], "relaxed_in": "r²SCAN+rVV10", "starting_structure": "a calculated one, made by putting other elements into a structure from the Materials Project or the Crystallography Open Database and relaxing it with the learned potential PET-OMat"}, "values": {"net_doping_per_cm3": [1e+18, 1e+19, 1e+20, 1e+21], "seebeck_coefficient_microvolt_per_K": {"300 K": [507, 314, 145, 49], "600 K": [621, 424, 236, 86], "900 K": [638, 482, 288, 115]}, "seebeck_coefficient_with_scattering_by_density_of_states_microvolt_per_K": {"300 K": [409, 220, 78, 30], "600 K": [535, 339, 160, 52], "900 K": [254, 404, 219, 72]}, "seebeck_coefficient_by_axis_microvolt_per_K": {"a": {"300 K": [549, 354, 174, 44], "600 K": [643, 445, 251, 79], "900 K": [639, 490, 294, 109]}, "c": {"300 K": [481, 288, 119, 57], "600 K": [600, 403, 219, 95], "900 K": [637, 473, 282, 121]}}, "conductivity_over_relaxation_time_1e18_per_ohm_m_s": {"300 K": [0.044, 0.43, 3.6, 24], "600 K": [0.032, 0.32, 3.0, 23], "900 K": [0.028, 0.27, 2.6, 21]}, "conductivity_over_relaxation_time_by_axis_1e18_per_ohm_m_s": {"a": {"300 K": [0.025, 0.25, 2.6, 21], "600 K": [0.024, 0.24, 2.4, 19], "900 K": [0.022, 0.21, 2.1, 17]}, "c": {"300 K": [0.082, 0.79, 5.8, 30], "600 K": [0.049, 0.48, 4.3, 30], "900 K": [0.039, 0.38, 3.6, 28]}}, "undoped_seebeck_coefficient_microvolt_per_K": {"600 K": -436, "900 K": -326}, "undoped_seebeck_coefficient_with_scattering_by_density_of_states_microvolt_per_K": {"600 K": -857, "900 K": -586}, "undoped_seebeck_coefficient_by_axis_microvolt_per_K": {"a": {"600 K": -521, "900 K": -366}, "c": {"600 K": -313, "900 K": -266}}, "undoped_conductivity_over_relaxation_time_1e18_per_ohm_m_s": {"600 K": 0.00021, "900 K": 0.011}, "undoped_conductivity_over_relaxation_time_by_axis_1e18_per_ohm_m_s": {"a": {"600 K": 0.00018, "900 K": 0.0097}, "c": {"600 K": 0.00025, "900 K": 0.013}}, "undoped_carriers_of_each_sign_per_cm3": {"600 K": 1600000000000000.0, "900 K": 9e+16}, "fermi_level_below_the_valence_band_top_eV": {"300 K": [-0.08, -0.02, 0.06, 0.22], "600 K": [-0.24, -0.12, 0.01, 0.21], "900 K": [-0.42, -0.24, -0.06, 0.19]}, "conductivity_mass_in_electron_masses": {"300 K": [0.64, 0.65, 0.77, 1.2], "600 K": [0.87, 0.88, 0.94, 1.2], "900 K": [1.0, 1.1, 1.1, 1.3]}, "seebeck_mass_in_electron_masses": {"300 K": [1.1, 1.1, 1.3, 1.7], "600 K": [1.3, 1.4, 1.4, 1.5], "900 K": [1.4, 1.4, 1.4, 1.4]}, "highest_power_factor_over_relaxation_time_1e10_W_per_m_K2_s": {"300 K": 7.7, "600 K": 21, "900 K": 31}, "doping_at_that_power_factor_per_cm3": {"300 K": 1e+20, "600 K": 4e+20, "900 K": 5e+20}, "seebeck_coefficient_at_that_power_factor_microvolt_per_K": {"300 K": 143, "600 K": 143, "900 K": 164}, "gap_of_these_bands_eV": 1.03}, "ground_state": {"method": "r²SCAN+rVV10", "program": "dft", "energy_above_hull_meV_per_atom": 1, "magnetic_order": "none"}, "notes_on_the_results": {"notes": ["The undoped crystal's own electrons and holes change the coefficient by 10 μV/K or more up to 10¹⁸ per cm³ at 900 K, and the second set's often at heavier doping and lower temperature too. Those values hang on the gap, and on giving electrons and holes the same relaxation time. r²SCAN usually makes a gap too narrow. HSE06 gives these bands a gap of 1.33 eV.", "The bands have a gap of 1.03 eV, against a gap of 1.22 eV without spin–orbit coupling.", "Within 0.3 eV of their top, the valence bands have maxima at Γ (one valley), at Γ (one valley, 0.13 eV lower) and at M (one valley, 0.22 eV lower). Valleys with a barrier of under 15 meV between them count as one. Where two bands cross, the interpolation can make the crossing look like a valley.", "The sums count the calculated bands' states within 1.2 eV of the band edges, with BoltzTraP2's limit on the Fermi function's argument (fd._FD_XMAX) set to 60. For the second set, our script finds the mean squared velocity at each energy in bins of 0.005 meV, on up to eight randomly shifted k-meshes.", "BoltzTraP2 interpolated the bands from 268 k-points that symmetry leaves distinct, and misses further points near the edges by about 1 meV. The crystal's lattice planes lie up to 8.3 Å apart, so each k-point near a band edge was put on a line of 16 across the zone, at right angles to those planes. As a check, the sums were repeated with lines of half as many, with other random shifts. That changes the given tables of Seebeck coefficients and conductivities by 1% or less, with a coefficient's size taken as at least 86 μV/K and at most 500.", "The undoped values hang on the gap, and the coefficient above all on the assumption that electrons and holes have the same relaxation time. At 600 and 900 K they hold only for a perfect crystal, since a real one's defects can outnumber so few carriers. At 300 K so few carriers cross the gap that they aren't given."]}, "run_times": {"this_property": ["r²SCAN single point, 2 runs (14 atoms): 9 s (24 k-points) and 22 s (96 k-points) on 4 vCPUs (AMD EPYC).", "r²SCAN single point with band energies (14 atoms, 24 k-points, bands at 35 k-points): 11 s on 16 vCPUs (AMD EPYC).", "r²SCAN single point with band energies, 2 runs (14 atoms, 24 k-points): 14 s (bands at 18 k-points) and 18 s (bands at 8 k-points) on 4 vCPUs (AMD EPYC).", "r²SCAN+SOC single point with band energies, 3 runs (14 atoms, 24 k-points): from 17 s (bands at 18 k-points) to 45 s (bands at 72 k-points) on 16 vCPUs (AMD EPYC), summing to 94 s.", "r²SCAN+SOC single point with band energies (14 atoms, 24 k-points, bands at 162 k-points): 4.3 min on 16 vCPUs (Intel Xeon).", "BoltzTraP2, band interpolation and Boltzmann transport, 2 runs (14 atoms, 9 bands): 6 s (268 irreducible k-points) and 7 s (198 irreducible k-points) on 4 vCPUs (AMD EPYC).", "BoltzTraP2, band interpolation and search for valleys (14 atoms, 9 bands, 112 irreducible k-points): 2 s on 4 vCPUs (AMD EPYC).", "Together these used 1.7 vCPU-hours."]}}